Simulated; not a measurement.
{"formula": "Ca3Ga2Ge3O12", "space_group": "Ia-3d", "property": "Bader charges", "method": {"name": "r²SCAN, with Bader's analysis of the density", "program": "our DFT code", "known_error": "In our tests on over 100 crystals, our DFT code's and VASP's mean charges of an element differed by 0.01 e in the median, and by about 0.3 e at most, in perchlorates, where our DFT code's match a calculation with all the electrons."}, "notes": ["A Bader charge is not an oxidation state: in a salt it's usually smaller, and in an alloy it also counts how the atoms share the space.", "Our own script averages the atoms' charges, and gives any maximum of the density on a bond between two like atoms of a non-metal or metalloid to those atoms.", "The remaining notes are on the crystal's structure and ground state.", "The gap in r²SCAN is typically 20 to 30% too narrow, by our tests."], "values": {"mean_charges_e": {"Ca": 1.62, "Ga": 2.06, "Ge": 2.43, "O": -1.35}, "mean_basin_volumes_Å3": {"Ca": 11.1, "Ga": 6.9, "Ge": 7.9, "O": 13.3}}, "structure": {"cell": {"a": 12.254}, "sites": [["Ca", "24c", 0.125, 0, 0.25], ["Ga", "16a", 0, 0, 0], ["Ge", "24d", 0.375, 0, 0.25], ["O", "96h", 0.0335, 0.0503, 0.6507]], "relaxed_in": "r²SCAN", "starting_structure": "a measured one from the Crystallography Open Database"}, "ground_state": {"method": "r²SCAN", "program": "our DFT code", "energy_above_hull_meV_per_atom": 0, "magnetic_order": "none"}, "run_times": {"this_property": ["Our DFT code, r²SCAN single point with Bader charges (80 atoms, 4×4×4 k-mesh): 38 s on 16 vCPUs (AMD EPYC)."]}}